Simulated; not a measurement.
{"formula": "Ba2AgP3", "space_group": "Fmmm", "property": "electric field gradients and quadrupole couplings", "method": {"name": "r²SCAN+rVV10", "program": "dft", "known_error": "In our tests on 74 crystals, none a known magnet or with a U, 83 quadrupole couplings lay typically 10% from the measured ones, but small ones can be far off, and in four salts with nearly degenerate d orbitals Fe's Mössbauer splittings were mostly 1.6 to 3 times too large."}, "notes": ["The gradients are for atoms at rest. Vzz is the tensor's principal value of largest size. A coupling is the size of eQVzz/h, for the isotope's tabulated quadrupole moment Q (Stone, IAEA, INDC(NDS)-0833, 2021). A site's number counts its element's sites in the structure's order.", "The gradients are those of the magnetic state, whose order, uneven filling of the orbitals or slight distortion can give a site a gradient or an asymmetry that the structure's symmetry forbids. Where it makes a site's atoms differ, the largest is given. An NQR line leaves out the hyperfine field of that order, which would split it."], "caution": "Some of these results are doubtful; see the notes after them.", "structure": {"cell": {"a": 8.765, "b": 9.543, "c": 15.084}, "sites": [["Ba", "8f", 0.25, 0.25, 0.25], ["Ba", "8g", 0.2142, 0, 0], ["Ag", "8i", 0, 0, 0.3379], ["P", "8i", 0, 0, 0.1785], ["P", "16m", 0, 0.2118, 0.4296]], "relaxed_in": "r²SCAN+rVV10", "starting_structure": "a guess, made by putting other elements into a known structure and scaling its cell"}, "values": {"sites": {"Ba1": {"Vzz_1e21_V_per_m2": -3.43, "asymmetry": 0.39, "Vzz_axis": "along b", "isotope": "137Ba", "quadrupole_coupling_size_MHz": 19.6, "highest_NQR_line_MHz": 10.0}, "Ba2": {"Vzz_1e21_V_per_m2": -6.78, "asymmetry": 0.37, "Vzz_axis": "along c", "isotope": "137Ba", "quadrupole_coupling_size_MHz": 38.7, "highest_NQR_line_MHz": 19.8}, "Ag": {"Vzz_1e21_V_per_m2": -15.2, "asymmetry": 0.79}, "P1": {"Vzz_1e21_V_per_m2": 8.14, "asymmetry": 0.67}, "P2": {"Vzz_1e21_V_per_m2": -5.59, "asymmetry": 0.51}}}, "ground_state": {"method": "r²SCAN+rVV10", "program": "dft", "energy_above_hull_meV_per_atom": 148, "magnetic_order": "antiferromagnetic"}, "notes_on_the_results": {"notes": ["At Ag, P1 and P2, a coarser mesh of k-points may change the gradient by up to a quarter, or by 0.04 × 10²¹ V/m² where it is small.", "The remaining notes are on the crystal's structure and ground state.", "Each spin is spread over several atoms or lies between them. The spin density's absolute value adds up to 0.55 μB per formula unit, and the moments within atomic spheres, without their signs, to 0.24. The state that counts as parallel spins has a net moment of 0.34 μB per formula unit. DFT often gives a metal weak moments that the real one lacks, so this one's may not be real."]}, "run_times": {"this_property": ["r²SCAN+rVV10 single point with electric field gradients (24 atoms, 300 k-points, spin-polarised): 1.8 min on 16 vCPUs (Intel Xeon).", "r²SCAN+rVV10 single point with electric field gradients (24 atoms, 160 k-points, spin-polarised): 9.9 min on 4 vCPUs (Intel Xeon).", "Together these used 67 vCPU-minutes."]}}